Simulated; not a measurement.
{"formula": "V2O5", "space_group": "Pmmn", "property": "Seebeck coefficient against doping and temperature", "of": {"carriers": "holes"}, "method": {"name": "Boltzmann equation at a constant relaxation time, on r²SCAN's bands with spin–orbit coupling and without rVV10", "program": "The DFT code and BoltzTraP2 26.3.1", "known_error": "In our only tests with gaps over 1 eV in r²SCAN, on three oxides and TiCoSb, whose gaps reach 2.2 eV, it fell short of all 14 measured coefficients, typically by a third. Our checks add no k-points between the lines that a note describes, so a value can occasionally be off by several times what they show, above all where many bands cross near an edge, as in a supercell."}, "notes": ["Each mass is that of one parabolic band with as many holes and the same conductivity or Seebeck coefficient.", "The values without an axis are for grains of all orientations side by side.", "While one sign of carrier conducts, the coefficient depends on how the relaxation time changes with energy, and not on its length. The second set of values has scattering in proportion to the density of states, which in doped crystals missed measurements by more, nearly always falling short, and sometimes had the wrong sign.", "Doping only moves the Fermi level in the static crystal's bands, which is crude at 10²¹ per cm³. Phonon drag and polarons are left out, and whether the crystal can be so doped or so heated isn't calculated.", "The remaining notes are on the crystal's structure and ground state.", "A real form can lie above another if it is made at high pressure or temperature. DFT can also misrank two forms, as r²SCAN puts rutile above anatase, and hcp Co above bcc.", "In our tests on thirteen oxides of pentavalent V, the gap in r²SCAN was from 13% narrower than the measured one to 30% wider, and more often wider."], "caution": "Some of these results are doubtful; see the notes after them.", "structure": {"origin_choice": 2, "cell": {"a": 3.535, "b": 11.564, "c": 4.222}, "sites": [["V", "4e", 0.25, 0.1018, 0.1118], ["O", "2a", 0.25, 0.25, 1.0064], ["O", "4e", 0.25, 0.1032, 0.4852], ["O", "4e", 0.25, 0.5687, 0.9962]], "relaxed_in": "r²SCAN+rVV10", "starting_structure": "a measured one from the Crystallography Open Database"}, "values": {"net_doping_per_cm3": [1e+18, 1e+19, 1e+20, 1e+21], "seebeck_coefficient_microvolt_per_K": {"300 K": [702, 504, 307, 132], "600 K": [796, 597, 400, 211], "900 K": [847, 649, 451, 256]}, "seebeck_coefficient_with_scattering_by_density_of_states_microvolt_per_K": {"300 K": [661, 463, 266, 87], "600 K": [741, 543, 346, 157], "900 K": [794, 596, 398, 207]}, "seebeck_coefficient_by_axis_microvolt_per_K": {"a": {"300 K": [692, 494, 296, 114], "600 K": [776, 577, 380, 191], "900 K": [838, 639, 442, 251]}, "b": {"300 K": [744, 546, 356, 201], "600 K": [843, 645, 446, 247], "900 K": [869, 671, 472, 272]}, "c": {"300 K": [701, 503, 306, 129], "600 K": [794, 596, 398, 209], "900 K": [846, 647, 449, 255]}}, "conductivity_over_relaxation_time_1e18_per_ohm_m_s": {"300 K": [0.011, 0.11, 1.1, 10], "600 K": [0.0097, 0.097, 0.97, 9.3], "900 K": [0.0088, 0.088, 0.87, 8.5]}, "conductivity_over_relaxation_time_by_axis_1e18_per_ohm_m_s": {"a": {"300 K": [0.006, 0.06, 0.59, 5.3], "600 K": [0.0047, 0.047, 0.47, 4.3], "900 K": [0.004, 0.04, 0.39, 3.7]}, "b": {"300 K": [0.002, 0.02, 0.2, 2.4], "600 K": [0.0028, 0.028, 0.28, 3.0], "900 K": [0.0029, 0.029, 0.29, 3.0]}, "c": {"300 K": [0.024, 0.24, 2.4, 23], "600 K": [0.022, 0.22, 2.2, 21], "900 K": [0.019, 0.19, 1.9, 19]}}, "undoped_seebeck_coefficient_microvolt_per_K": {"900 K": 243}, "undoped_seebeck_coefficient_with_scattering_by_density_of_states_microvolt_per_K": {"900 K": -180}, "undoped_seebeck_coefficient_by_axis_microvolt_per_K": {"a": {"900 K": -631}, "b": {"900 K": null}, "c": {"900 K": 1078}}, "undoped_conductivity_over_relaxation_time_1e18_per_ohm_m_s": {"900 K": 3.6e-05}, "undoped_conductivity_over_relaxation_time_by_axis_1e18_per_ohm_m_s": {"a": {"900 K": 3.7e-05}, "b": {"900 K": null}, "c": {"900 K": 5.1e-05}}, "undoped_carriers_of_each_sign_per_cm3": {"900 K": 2300000000000000.0}, "fermi_level_below_the_valence_band_top_eV": {"300 K": [-0.15, -0.09, -0.03, 0.06], "600 K": [-0.35, -0.23, -0.11, 0.02], "900 K": [-0.58, -0.4, -0.22, -0.03]}, "conductivity_mass_in_electron_masses": {"300 K": [2.6, 2.6, 2.6, 2.8], "600 K": [2.9, 2.9, 2.9, 3.0], "900 K": [3.2, 3.2, 3.2, 3.3]}, "seebeck_mass_in_electron_masses": {"300 K": [5.0, 5.0, 5.0, 5.1], "600 K": [5.2, 5.2, 5.2, 5.3], "900 K": [5.2, 5.2, 5.2, 5.1]}, "highest_power_factor_over_relaxation_time_1e10_W_per_m_K2_s": {"300 K": 18, "600 K": 41, "900 K": 56}, "doping_at_that_power_factor_per_cm3": {"300 K": 1e+21, "600 K": 1e+21, "900 K": 1e+21}, "seebeck_coefficient_at_that_power_factor_microvolt_per_K": {"300 K": 132, "600 K": 211, "900 K": 256}, "gap_of_these_bands_eV": 2.05}, "ground_state": {"method": "r²SCAN+rVV10", "program": "dft", "energy_above_hull_meV_per_atom": 13, "magnetic_order": "none"}, "notes_on_the_results": {"notes": ["The bands have a gap of 2.05 eV, against a gap of 2.05 eV without spin–orbit coupling.", "Within 0.3 eV of their top, the valence bands have maxima at the zone-boundary point k = (0.5, 0, 0.5) (one valley, shared by 2 bands), at the zone-boundary point k = (0.5, 0.5, 0.5) (one valley, shared by 2 bands, 0.06 eV lower) and at the zone-boundary point k = (0.5, 0, 0.5) (one valley, 0.23 eV lower). Here k is in the reciprocal axes of the conventional cell. Valleys with a barrier of under 15 meV between them count as one. Where two bands cross, the interpolation can make the crossing look like a valley.", "The sums count the calculated bands' states within 1.2 eV of the band edges, with BoltzTraP2's limit on the Fermi function's argument (fd._FD_XMAX) set to 60. For the second set, our script finds the mean squared velocity at each energy in bins of 0.005 meV, on up to eight randomly shifted k-meshes.", "BoltzTraP2 interpolated the bands from 684 k-points that symmetry leaves distinct, and misses further points near the edges by about 1 meV. The crystal's lattice planes lie up to 11.6 Å apart, so each k-point near a band edge was put on a line of 16 across the zone, at right angles to those planes. As a check, the sums were repeated with lines of half as many, and with a Fourier series that is smoother from one line to the next, each time with other random shifts. That changes the given tables of Seebeck coefficients and conductivities by 5% or less, with a coefficient's size taken as at least 86 μV/K and at most 500. Any that it changes by over 5%, or doesn't give, is null, as is an axis's coefficient wherever its conductivity is. So is any mass or power factor that rests on one, or itself changes by over 10%, or whose best doping isn't settled.", "The undoped values hang on the gap, and the coefficient above all on the assumption that electrons and holes have the same relaxation time. At 900 K the two sets disagree even in its sign, so the bands alone don't settle it. At 900 K they hold only for a perfect crystal, since a real one's defects can outnumber so few carriers. At 300 and 600 K so few carriers cross the gap that they aren't given.", "The highest power factor is sought among the dopings of 10¹⁷ to 10²¹ per cm³ that give the coefficient the carriers' own sign, and leave the Fermi level within 0.5 eV of the gap. At 300, 600 and 900 K it is still rising at one of those limits.", "The remaining notes are on the crystal's structure and ground state.", "The crystal lies 13 meV per atom above another structure of this formula, one from our own calculations in space group P4/n."]}, "run_times": {"this_property": ["r²SCAN single point, 2 runs (14 atoms): 7 s (48 k-points) and 10 s (224 k-points) on 4 vCPUs.", "r²SCAN single point with band energies (14 atoms, 48 k-points, bands at 97 k-points): 6 s on 16 vCPUs (AMD EPYC).", "r²SCAN single point with band energies, 2 runs (14 atoms, 48 k-points): 6 s (bands at 8 k-points) and 9 s (bands at 31 k-points) on 4 vCPUs (Intel Xeon).", "r²SCAN+SOC single point with band energies, 5 runs (14 atoms, 48 k-points): from 16 s (bands at 56 k-points) to 53 s (bands at 179 k-points) on 16 vCPUs, summing to 2.2 min.", "BoltzTraP2, band interpolation and Boltzmann transport, 3 runs (14 atoms, 12 bands): from 19 s (380 irreducible k-points) to 22 s (684 irreducible k-points) on 4 vCPUs (AMD EPYC), summing to 63 s.", "BoltzTraP2, band interpolation and search for valleys (14 atoms, 12 bands, 151 irreducible k-points): 2 s on 4 vCPUs (AMD EPYC).", "Together these used 43 vCPU-minutes."]}}